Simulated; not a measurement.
{"fragment": "Hacac", "formula": "C5H8O2", "abbreviations": {"Hacac": "acetylacetone (enol), C5H8O2"}, "face": "CoSi₂(111)", "about": "Part of a network of reactions for the thermal atomic layer deposition of CoSi2 on itself. The slab was cut from the crystal at rev-vdW-DF2's lattice (a = 5.349 Å), and is 10.7 Å thick, with its lowest 50% of atoms held and Si outermost. In rev-vdW-DF2 it had the lowest surface energy of 18 endings of 9 low-index faces that aren't polar, each in its smallest cell, at chemical potentials midway between those of the film's equilibria with its two neighbouring solids. In rev-vdW-DF2's tests of this slab with Cl, CO and an adatom, a finer k-mesh than the energies' moved an energy of adsorption by up to 0.02 eV (1.6%), a wider cell (where the site was the same) by 0.01 eV (1.2%), and more held layers by 0.09 eV (7.5%), where the percentages are of those energies' mean size.", "method": "Plane-wave PAW DFT. rev-vdW-DF2 made the structures and vibrations, from starts that learned potentials proposed, and r²SCAN+rVV10, optB88-vdW and RPBE are single points on those structures. optB88-vdW is close kin to rev-vdW-DF2, so their agreement shows little, and RPBE has no dispersion, so it binds large fragments too weakly. A star marks what is adsorbed. Each fragment is alone in its cell on a clean face, where a film that grows is crowded and rough. Energies are electronic, with no zero-point energy unless they say so. The slab is Co36Si72, with its lowest 54 atoms held, in a cell of 1.12 nm² by 30 Å, with a dipole correction. Its k-mesh is 2×2 shifted for structures and 3×3 shifted for energies, which are extrapolated from a Gaussian smearing of 0.2 eV. Each energy had a search for lower electronic states. rev-vdW-DF2's also tested for a magnet, and the other methods have spin only where it found one. Free molecules and solids were relaxed in rev-vdW-DF2 too, in cells and meshes of their own, and each method has one cutoff for them and the slab. Atoms count as bonded within 1.22 times the sum of their covalent radii plus 0.1 Å, and hollows of different stacking aren't told apart. Wavenumbers are with the slab held still, so by the reduced mass the stretch of a bond to one of its atoms is too low, by up to about half where that atom is much the lighter.", "search": "The learned potential PET-MAD relaxed 112 starts, which were made by docking it at random sites. It then tried 96 changes to the lowest. Another learned potential relaxed 144 more starts. DFT relaxed 5 of the proposed structures.", "known_errors": ["Against 9 binding energies of H, O and small molecules on Ru, Rh and Ir, derived from measurements, the mean absolute error was 0.33 eV (29% of the mean size) in rev-vdW-DF2, 0.49 (43%) in r²SCAN+rVV10, 0.33 (29%) in optB88-vdW and 0.29 (25%) in RPBE. In rev-vdW-DF2, all of them were too strong. RPBE's error is mostly that of NH₃ and two alkanes, which it binds too weakly or not at all. In rev-vdW-DF2, 7 differences between them of over 0.2 eV (0.61 on average) were 25% off, and 100% had the right sign. So rev-vdW-DF2 missed our pass mark (0.2 eV and 25%, with differences under 50% off and 85% right in sign). Trends between faces are barely tested. No measured case had a halogen, a precursor or a large ligand, or was on Mo or a compound.", "A random 75 early fragments were searched again, about three times as hard and from another seed. In rev-vdW-DF2 that found a state over 0.1 eV lower (3% of a mean formation energy) in 6 of them, by at most 0.8 eV. The larger ones among them had had about 50 to 65 starts on PET-MAD, where later ones have 112."], "first_starts_that_became_something_else_on_PET-MAD": {"CH3CCHC(CH3)O* + OH*": 2}, "adsorption_energy_eV": {"reaction": "Hacac(g) → Hacac*", "rev-vdW-DF2": -0.88, "r²SCAN+rVV10": -1.16, "optB88-vdW": -0.87, "RPBE": 0.54, "range": "1.70 eV, 197% of their mean size (0.29 eV without RPBE)", "signs": "differ, but only by RPBE's"}, "formation_energy_eV": {"reaction": "5 CH4(g) + 2 H2O(g) → Hacac* + 8 H2(g)", "rev-vdW-DF2": 4.42, "r²SCAN+rVV10": 4.86, "optB88-vdW": 4.36, "RPBE": 6.65, "range": "2.29 eV, 45% of their mean size (0.50 eV without RPBE)", "signs": "agree"}, "desorption": {"about": "Whole, by detailed balance with an ideal gas, assuming that every collision sticks with no barrier, on 15 sites a nm². It may react sooner. The adsorbate's atoms vibrate harmonically on a rigid slab, with imaginary modes and those under 50 cm⁻¹ raised to that, which understates the entropy of what is loosely bound.", "°C": [200, 300, 400], "rev-vdW-DF2_zero_point_change_on_adsorbing_eV": 0.02, "free_energy_of_adsorption_at_10_Pa_eV": {"rev-vdW-DF2": [0.6, 0.9, 1.2], "r²SCAN+rVV10": [0.31, 0.62, 0.91], "optB88-vdW": [0.61, 0.91, 1.21]}, "log10_rate_constant_per_s": {"rev-vdW-DF2": [10.3, 11.8, 12.8], "r²SCAN+rVV10": [7.3, 9.3, 10.7], "optB88-vdW": [10.4, 11.9, 12.9], "range": [3.1, 2.6, 2.2]}, "unbound_at_this_structure_or_too_weakly_bound_for_a_rate_in": ["RPBE"]}, "in_rev-vdW-DF2": {"bonded": "C to 1 Co and 1 Si; O to 1 Si; C to 1 Si", "bonds_to_the_slab_Å": {"C5–Co(s)": [2.1], "C5–Si(s)": [2.42], "O6–Si(s)": [1.72], "C7–Si(s)": [2.16]}, "own_bonds_Å": {"C1–C5": 1.52, "C5–O6": 1.48, "C5–C7": 1.51, "C7–C9": 1.41, "C9–C10": 1.49, "C9–O14": 1.32}, "bader_charge_e": -0.99, "bader_charges_e": {"C1": 0.02, "C5": 0.22, "O6": -1.28, "C7": -0.32, "C9": 0.64, "C10": 0.02, "O14": -1.12}, "work_function_eV": {"clean": 5.15, "with_it": 4.3}, "d_band_centre_of_the_bonded_atoms_when_clean_eV": -1.26, "largest_move_of_a_slab_atom_Å": 0.19, "wavenumbers_cm-1": "61 88 103 109 119 140 216 237 258 323 348 418 448 464 563 597 692 733 839 890 934 962 988 998 1008 1037 1125 1166 1344 1347 1363 1390 1411 1412 1425 1432 1537 2819 2897 2936 2963 2992 3000 3027 3043", "poses_and_their_eV_above_it_on_the_structures_mesh": [["C to 1 Co and 1 Si; O to 1 Si; C to 1 Si", 0.0], ["O to 1 Si", 0.02], ["O to 1 Si; C to 1 Si; O to 1 Co", 0.14], ["C to 1 Co and 1 Si; O to 1 Si; C to 1 Co; C to 1 Si", 0.15], ["C to 1 Co and 1 Si; O to 1 Si (×2); C to 1 Si; C to 1 Co", 0.25]], "structure_Å": "C1 0.00 0.00 2.49; H2 -0.76 0.80 2.54; H3 0.95 0.45 2.16; H4 0.15 -0.41 3.50; C5 -0.43 -1.13 1.56; O6 0.62 -2.16 1.70; C7 -1.78 -1.67 1.96; H8 -2.51 -0.88 2.20; C9 -1.98 -2.88 2.66; C10 -3.31 -3.29 3.18; H11 -4.09 -2.58 2.91; H12 -3.57 -4.29 2.78; H13 -3.25 -3.39 4.28; O14 -1.02 -3.76 2.81; H15 -0.17 -3.35 2.41; Co(s) -0.67 -0.90 -0.51; Si(s) 1.19 -2.14 0.07; Si(s) -2.62 -2.10 0.02"}, "run_times": ["a search for a fragment's poses with the learned potential PET-MAD (123 atoms): 1,274 s on 16 vCPUs (AMD EPYC).", "relaxations with a learned potential, and not DFT (123 atoms): 41 s on one shared H100.", "rev-vdW-DF2 relaxation of a slab, 6 runs (108 to 123 atoms): 32 to 365 s each on 16 vCPUs (AMD EPYC).", "rev-vdW-DF2 single point on a slab, with a search for lower electronic states, 4 runs (108 to 123 atoms): 27 to 492 s each on 16 vCPUs (AMD EPYC).", "r²SCAN+rVV10 single point on a slab, with a search for lower electronic states, 2 runs (108 to 123 atoms): 159 to 316 s each on 16 vCPUs (AMD EPYC).", "optB88-vdW single point on a slab, with a search for lower electronic states, 2 runs (108 to 123 atoms): 43 to 91 s each on 16 vCPUs (AMD EPYC).", "RPBE single point on a slab, with a search for lower electronic states, 2 runs (108 to 123 atoms): 38 to 58 s each on 16 vCPUs (AMD EPYC).", "rev-vdW-DF2 force constants of an adsorbate by finite differences in the DFT code, 3 runs (123 atoms): 761 to 800 s each on 16 vCPUs (AMD EPYC)."]}